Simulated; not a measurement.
{"property": "core-level binding energies and their shifts (XPS)", "surface": "bare β-Si₃N₄(10-10)", "species": "HF (hydrogen fluoride), adsorbed whole. Its F is bonded to 1 Si of the surface.", "structure_from": "r²SCAN+rVV10 in our DFT code relaxed it, after a search with a learned potential. It's the lowest structure found in which the adsorbate stays whole, but the search also met a lower product of a reaction. In that functional it lies at -0.71 eV from the clean slab and the free adsorbate.", "series": ["Core levels after adsorption of the hydrides of C, N, O and F on bare β-Si₃N₄(10-10), changing the element", "Core levels after adsorption of the hydrogen halides on bare β-Si₃N₄(10-10), changing the halogen"], "slab": "The slab was cut from the bulk crystal, with six planes of Si. Its lowest layers are held at the bulk's places, and their cut bonds are capped with H. Its top was annealed with the learned potential PET-MAD-S 1.6, and r²SCAN+rVV10 then chose among several forms. Here its cell has 36 Si, 48 N, 13 H and F in all, on 1.32 nm², which makes 0.76 of the added species per nm². This is the cleaved face, on which half of the threefold Si atoms have sunk towards a fourth N. It has states in the gap.", "definition": "A binding energy is the energy that takes one electron out of that atom's core shell, with the other electrons relaxed and the nuclei held, as in the main line of an X-ray photoelectron spectrum (XPS). It counts from the clean face's vacuum level, with the substrate's own lines held where they are on the clean face, as spectra are aligned in practice. A measured spectrum counts from the sample's Fermi level, and so lies several eV lower, so it's the distances between the lines here, the substrate's included, that compare with one. A shift is this line less the other, so that a positive one is a higher binding energy. Its initial-state part is the change in the depth of the shell's Kohn–Sham level without a hole, and its final-state part is the rest, which is negative where the hole is better screened. Satellites, multiplets and vibrations are left out.", "method": "Plane-wave PAW DFT in VASP 6.6.1, in r²SCAN, HSE06 and PBEsol, all on that one structure, with a cutoff of 450 eV, real-space projectors, Gaussian smearing of 0.05 eV, the Γ point, and the Coulomb kernel cut off across the vacuum. The PAW files are Si_GW, N_GW, H and F. Each energy is the difference of two self-consistent total energies, with and without the hole (ΔSCF). The hole is spherical and has no spin, and the rest of the core is frozen. The runs have no spin. The electron leaves the slab. Our own classical correction turns the thin slab, with a hole in every cell, into a thick solid with one hole. It treats the hole as a charge in a layered dielectric (after Komsa and Pasquarello, Phys. Rev. Lett. 110, 095505, 2013), whose permittivity is the slab's own answer to a field in r²SCAN. With a hole the bands' fillings are held, with few or no empty bands, so VASP's warnings of too few bands and of their order are expected. The energy is minimised until a step gains under 3 meV, or for at most 16 steps (twice, if those still gain over 30), in PBEsol from the ground state's orbitals, and then in each other functional from the last one's. That aims at the state which grows out of the ground state, though where the hole pulls an empty level down, electrons can drift into it. Charges are Bader's, from critic2, and count the hole's own. They're only a rough guide to a shift, since a hole makes its atom's basin swell, and the border between two atoms of one element moves easily. So a species' gain of Bader electrons overstates what the hole draws from the slab, most of all where its atom is bonded to the surface. A bond here is a distance within about 0.4 Å of the sum of two covalent radii.", "scale": "The calculation gives only differences, so each functional is made to match one measured line of each element, which no shift depends on: F 1s at 694.31 eV in HF gas (as given by Beach, 1985); Si 2p3/2 at 107.1 eV in SiH4 gas (our estimate from the 107.3 eV that Ozaki et al., 2016 give for Si 2p, which we take for the doublet's centre); N 1s at 405.52 eV in NH3 gas (as given by Jana and Herbert, 2023).", "known_errors": "Our lab check was on OH, water and small molecules on oxides, half of them on TiO₂. r²SCAN missed 14 measured shifts between two lines of one element in one sample by 0.30 eV on average, or 11% of their mean size (HSE06 by 0.31 eV and PBEsol by 0.29 eV), and by 1.1 at most, and had the right sign in 14 of the 14 of 0.2 eV or more. It missed 4 distances between lines of unlike elements by 0.34 eV on average, or 0.16% (HSE06 by 0.26 eV and PBEsol by 0.53 eV), and by 0.5 at most. That met our own marks. It had no case like this one, with such a species on this sort of substrate, so these values' errors may be larger. On the molecules by which we chose the PAW files, r²SCAN's shifts differed on average from those of all-electron PySCF, whose whole core relaxes, by 0.03 eV for F (3%; 8 molecules; 0.01 eV in the final-state part alone), 0.18 eV for Si (7%; 6 molecules; 0.11 eV in the final-state part alone) and 0.04 eV for N (1%; 8 molecules; 0.02 eV in the final-state part alone). In tests on a few insulators and semiconductors, a line moved by 0.03 eV on average and 0.16 at most with the holes twice as far apart, at the same coverage (21 holes, in PBEsol); by 0.03 eV on average and 0.10 at most with a thicker slab (9 holes, in PBEsol); by 0.01 eV on average and 0.08 at most with a finer k-mesh (15 holes, in PBEsol); by 0.03 eV on average and 0.13 at most with a cutoff of 600 eV and exact projectors (9 holes, in r²SCAN). Between our thin slabs of one compound, the distance of the substrate's own lines from each other varies by up to about 0.4 eV (0.7 in SrTiO₃). No shift of a surface species from a free molecule was checked against measurements, and such a one also has the error of the face's vacuum level. The lines are for this coverage, and include the field of the species in the other cells. In three PBEsol tests outside metals, a quarter of the coverage moved a line by 0.14 to 0.37 eV, or 14 to 27% of the species' change to the vacuum level. A line also depends on its structure: bonds 0.02 Å shorter moved one molecule's Hf 4f by 0.22 eV.", "substrate": {"about": "Its own lines are of a hole on one atom near the clean slab's middle, which is only 2 Å under its outermost atoms, moved by their initial-state shifts to the mean of that element's atoms there.", "binding_energy_eV": {"Si 2p3/2": {"r²SCAN": 107.39, "HSE06": 107.44, "PBEsol": 107.27}, "N 1s": {"r²SCAN": 403.51, "HSE06": 403.59, "PBEsol": 403.66}}, "standard_deviation_of_those_atoms'_levels_in_r²SCAN_eV": {"Si": 0.34, "N": 0.62}, "electronic_permittivity_in_the_slab's_middle_in_r²SCAN": 4.0, "change_of_the_vacuum_level_from_the_clean_face's_in_r²SCAN_eV": -0.49}, "lines": [{"line": "F 1s", "atom": "F1", "which_is": "F in HF, bonded to H, and to Si of the surface", "atoms_like_it_with_itself": 1, "bond_lengths_ang": {"H": [0.95], "surface Si": [1.99]}, "height_over_the_clean_face's_outermost_heavy_atom_ang": 2.1, "doubt": "Its energy was slow to settle, probably as electrons drifted into a level that the hole pulls down. So every functional's value may include some or all of that transfer, and a measured line may be split, or lie higher. ", "binding_energy_eV": {"r²SCAN": 695.91, "HSE06": 695.92, "PBEsol": 695.69}, "shifts": [{"from": "free HF's F bonded to H", "eV": {"r²SCAN": 1.6, "HSE06": 1.61, "PBEsol": 1.38}, "initial-state_part_in_r²SCAN_eV": 4.22, "final-state_part_in_r²SCAN_eV": -2.62}], "in_r²SCAN": {"bader_charge_without_and_with_the_hole_e": [-0.84, -0.13], "species'_gain_of_bader_electrons_with_the_hole": 0.24, "correction_for_the_hole's_images_already_included_eV": 2.14}}, {"line": "Si 2p3/2", "atom": "Si2", "which_is": "surface Si bonded to 3 N, and to F of the species", "atoms_like_it_with_itself": 1, "bond_lengths_ang": {"N": [1.65, 1.66, 1.66], "species F": [1.99]}, "height_over_the_clean_face's_outermost_heavy_atom_ang": 0.1, "binding_energy_eV": {"r²SCAN": 108.64, "HSE06": 108.76, "PBEsol": 108.47}, "shifts": [{"from": "the substrate's own line", "eV": {"r²SCAN": 1.25, "HSE06": 1.33, "PBEsol": 1.2}, "initial-state_part_in_r²SCAN_eV": 1.07, "final-state_part_in_r²SCAN_eV": 0.18}], "in_r²SCAN": {"bader_charge_without_and_with_the_hole_e": [3.07, 3.03], "correction_for_the_hole's_images_already_included_eV": 1.89}}], "agreement_of_the_functionals": {"shifts_whose_sign_they_agree_on": 2, "shifts_whose_sign_they_disagree_on": 0, "their_mean_span": "0.18 eV, or 13% of the shifts' mean size"}, "clean_face's_top_atoms'_binding_energies_in_r²SCAN_eV": ["Si bonded to 3 N, 0.1 Å deep: 108.28", "Si bonded to 4 N, 0.7 Å deep: 106.92", "Si bonded to 4 N, 0.6 Å deep: 108.38"], "structure": {"about": "In Å, with z along the outward normal. The atoms with lines are numbered, and the rest of the species and the slab's nearest atoms follow.", "cell_ang": [[11.558, 0.0, 0.0], [-1.572, 11.451, 0.0], [0.0, 0.0, 19.0]], "atoms": ["F1 0.00 0.00 0.00", "Si2 0.34 0.39 -1.92", "H -0.63 -0.71 -0.04", "N -0.70 -0.79 -2.42", "N 1.97 0.10 -2.07", "N -0.18 1.97 -2.07", "Si 2.94 1.26 -3.03", "Si 0.85 3.08 -3.03", "Si 2.66 -1.35 -2.62", "Si -1.70 2.45 -2.62", "Si -0.20 -2.44 -2.80", "Si -2.40 -0.52 -2.80", "N 1.74 1.99 -4.08", "N 1.55 -2.61 -2.57", "N -2.82 1.20 -2.57", "N -3.34 -1.61 -2.06", "N -1.15 -3.53 -2.05"]}, "run_times": ["the ground state of a slab in VASP, in PBEsol and then r²SCAN and then HSE06, with its answer to a field (98 atoms): 509 s on 16 vCPUs (AMD EPYC).", "a core hole of a slab in VASP, in PBEsol and then r²SCAN and then HSE06, 2 runs (98 atoms): 250 to 260 s each on 16 vCPUs (AMD EPYC)."]}